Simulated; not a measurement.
{"formula": "LiIn2PuBr6", "space_group": "R-3", "property": "magnetic ground state among collinear orders", "method": {"name": "r²SCAN+rVV10", "program": "dft", "known_error": "On compounds of Ce, Yb and the actinides in our tests, it told rightly whether a magnet has a net moment or is an antiferromagnet in 29 of 41, and gave moments to 30 of 43 that have no magnetic order."}, "notes": ["The moments are spins alone, and a site's is that within a sphere whose radius is about 0.4 of its atom's shortest bond.", "The values with spin–orbit coupling rest on a further run, with no atom moved and the spins started along c. All the others leave it out. A small change in an actinide's spin doesn't show that the coupling matters little.", "A partly filled 5f shell has several states in r²SCAN, and a calculation can end in one that is up to 0.1 eV per atom above the lowest, with another gap and another ranking of the magnetic orders.", "The moments on plutonium are the spins alone, without the orbital moment, which opposes the spin and is usually as large or larger. The real moments on plutonium, and their order, may be quite different, or they may vanish. With five 5f electrons plutonium's real moment is about 1 μB at most, and with six it is zero, so a larger spin here doesn't mean a larger real moment.", "r²SCAN puts the filled 5f levels of plutonium too high and the empty ones too low, so the real gap may be much wider than r²SCAN's, as it was by 1.5 to 2 eV in our tests of three dioxides.", "With spin–orbit coupling a gap in r²SCAN+rVV10 is usually too narrow, so it needn't be nearer the real one than the gap without."], "caution": "Some of these results are doubtful; see the notes after them.", "values": {"magnetic_order": "ferromagnetic", "kind_of_order_is_decided_in_this_method": false, "net_moment_μB_per_formula_unit": 5.0, "magnetisation_T": 0.18, "site_moments_μB": {"Pu": 4.79}, "with_spin_orbit": {"sizes_of_spin_moments_μB": {"Pu": 4.63}, "net_spin_moment_μB_per_formula_unit": 4.86}, "without_it_on_the_same_k_points": {"sizes_of_spin_moments_μB": {"Pu": 4.79}, "net_spin_moment_μB_per_formula_unit": 5.0}, "list_of_orders_from_another_structure_or_filling": [{"order": "spins opposed in 1/3 of the Pu–Pu pairs at 7.55 Å", "energy_meV_per_magnetic_atom": -267}, {"order": "spins opposed in 2/3 of the Pu–Pu pairs at 7.55 Å", "energy_meV_per_magnetic_atom": -266}, {"order": "parallel spins", "energy_meV_per_magnetic_atom": 0}, {"order": "spins opposed in all of the Pu–Pu pairs at 7.55 Å", "energy_meV_per_magnetic_atom": 3.0}]}, "structure": {"cell": {"a": 7.777, "c": 18.19}, "sites": [["Li", "3a", 0, 0, 0], ["In", "6c", 0, 0, 0.2227], ["Pu", "3b", 0, 0, 0.5], ["Br", "18f", 0.0147, 0.4275, 0.7502]], "relaxed_in": "r²SCAN+rVV10", "starting_structure": "a calculated one from the Alexandria database"}, "ground_state": {"method": "r²SCAN+rVV10", "program": "dft", "energy_above_hull_meV_per_atom": 36}, "notes_on_the_results": {"notes": ["By their coarse meshes of k-points, the list's energies can be several meV off.", "The runs in the list of orders had another structure, spin state or filling of the orbitals than the ground state, so their energies don't measure the coupling of its spins.", "The crystal's relaxation moved far from the starting structure.", "The crystal's relaxation began in space group R3 with 10 atoms in the primitive cell, and ended within 0.03 Å of the higher symmetry of space group R-3.", "The magnetic order is undecided, since the lowest states are too close to rank with confidence. One of them has opposed spins and no net moment, and the values are for another.", "This is the lowest state found from eight collinear starts. The list's distances and energies, per Pu, are from rougher runs with fewer k-points, on one structure close to the final one. With the two compared states relaxed and with the full k-points, the best other state lies within 0.1 meV per Pu of it. In the list, the states at 0 and +3.0 are metals.", "Parallel spins gain 103 meV per Pu by a distortion that changes the crystal's symmetry, to which an opposed order led, and the comparison allows for that. Much of that gain may come from another filling of the f orbitals, and not from the atoms' moves.", "A distortion to a lower symmetry strains the crystal by up to 1.1% and shifts atoms by up to 0.09 Å, which is averaged out in the structure that is given. Before that averaging, Pu has 6 Br (4 at 2.85 and 2 at 2.87 Å).", "The list has an opposed order 267 meV per Pu below parallel spins, and no final run has, so they probably reached different fillings of the orbitals. So the order is in doubt, and the final runs' difference needn't be a coupling of the spins."]}}